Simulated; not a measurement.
{"formula": "SrEuI2F2", "space_group": "P4mm", "property": "effective masses", "method": {"name": "r²SCAN+rVV10 without spin–orbit coupling or phonons, as the bare bands' conductivity masses, averaged over each edge's carriers at 300 K", "program": "The DFT code and BoltzTraP2 26.3.1", "known_error": "We have no test on magnets or on bands as narrow as its holes', whose masses depend strongly on the functional, and whose real carriers often hop as small polarons."}, "notes": ["A carrier's mass is the harmonic mean over directions.", "The distance to the next band is the least at one k-point, among the states within 0.1 eV of the edge.", "A density-of-states mass is that of one band with both spins which would hold as many carriers.", "Spin–orbit coupling on its heavy atoms can change the masses markedly.", "The moments are held in their order, which a real crystal may have lost at 300 K. Another order, even of nearly the same energy, can halve or double a heavy mass.", "Values are capped at 50 mₑ. A heavier mass is only rough, and the interpolation's noise can make it far too light.", "r²SCAN+rVV10 puts europium's filled 4f states too high, so the holes here may be theirs where a real crystal's aren't.", "The remaining notes are on the crystal's structure and ground state.", "r²SCAN can make the volume of a compound of divalent Eu 5% too small.", "r²SCAN puts europium's filled 4f states too high, so the real gap may be much wider than r²SCAN's.", "With spin–orbit coupling a gap in r²SCAN+rVV10 is usually too narrow, so it needn't be nearer the real one than the gap without.", "r²SCAN+rVV10 can choose the wrong magnetic order, or give one to a crystal that really has none."], "caution": "Some of these results are doubtful; see the notes after them.", "values": {"electron_mass_mₑ": 0.61, "electron_masses_by_direction_mₑ": {"in the ab plane": 0.64, "along c": 0.57}, "electron_density_of_states_mass_mₑ": 0.4, "effective_density_of_conduction_states_at_300_K_per_cm3": 6.3e+18, "conduction_bottom_at": "Γ", "distance_to_the_next_conduction_band_of_its_spin_eV": 0.02, "distance_to_the_conduction_bottom_of_the_other_spin_eV": 0.27, "hole_mass_mₑ": "over 50", "hole_masses_by_direction_mₑ": {"in the ab plane": "over 50", "along c": "over 50"}, "hole_density_of_states_mass_mₑ": 27, "effective_density_of_valence_states_at_300_K_per_cm3": 3.6e+21, "valence_top_at": "M", "distance_to_the_next_valence_band_of_its_spin_eV": 0.0, "distance_to_the_valence_top_of_the_other_spin_eV": "over 3"}, "structure": {"cell": {"a": 4.221, "c": 8.777}, "sites": [["Sr", "1a", 0, 0, 0], ["Eu", "1b", 0.5, 0.5, 0.3053], ["I", "1a", 0, 0, 0.4808], ["I", "1b", 0.5, 0.5, 0.8167], ["F", "2c", 0.5, 0, 0.151]], "relaxed_in": "r²SCAN+rVV10", "starting_structure": "a calculated one from the Open Quantum Materials Database"}, "ground_state": {"method": "r²SCAN+rVV10", "program": "dft", "energy_above_hull_meV_per_atom": 0, "magnetic_order": "ferromagnetic", "kind_of_order_is_decided_in_this_method": false}, "notes_on_the_results": {"notes": ["Holes, whose edge lies at M: 75 mₑ in the ab plane and 1900 along c, with a harmonic mean of 110. Their density-of-states mass, that of one band with both spins which would hold as many carriers as all their valleys do, is 27.3 mₑ. At the edge's own wavevector, the next band of its spin lies 0.09 eV lower. Among the states within 0.1 eV of the edge, that vertical distance falls to zero. The other spin's edge lies about 3.14 eV lower.", "The gap of these bands, 1.49 eV, is well under HSE06's, 3.59, so their edges may be other states than the real ones, or have other shapes.", "The remaining notes are on the crystal's structure and ground state.", "The magnetic order is undecided, since the lowest states are too close to rank with confidence.", "The gap depends on the order: in r²SCAN+rVV10 and on the same k-points, another state, with opposed spins and no net moment, has a gap that is 0.10 eV wider."]}, "run_times": {"this_property": ["r²SCAN+rVV10 single point with band energies, 5 runs (6 atoms, 392 k-points, spin-polarised): from 18 s (bands at 122 k-points) to 42 s (bands at 320 k-points) on 16 vCPUs (Intel Xeon), summing to 2.0 min.", "r²SCAN+rVV10 single point with band energies (6 atoms, 392 k-points, bands at 10 k-points, spin-polarised): 56 s on 4 vCPUs (Intel Xeon).", "BoltzTraP2, band interpolation and Boltzmann transport (6 atoms, 12 bands, 265 irreducible k-points): 12 s on 4 vCPUs (AMD EPYC).", "Together these used 37 vCPU-minutes."]}}